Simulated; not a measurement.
{"formula": "Ga3AlN4", "space_group": "Pm", "property": "point defect", "of": {"defect": "N on Al's site"}, "method": {"name": "HSE06 supercell at one k-point, with the atoms held where r²SCAN left them after a search in PBEsol, and corrected for its size", "program": "VASP 6.6.1, with our DFT code for the band gap and the permittivities, and pydefect 0.10.1 for the correction", "known_error": "This sort of defect wasn't checked systematically, but donors' levels deeper than 0.1 eV were 0.3 eV from measured ones on average, and anion vacancies' 0.5 eV."}, "notes": ["Charges from +2 to −2 were calculated, in a supercell of 64 atoms whose images lie 9.8 Å apart. There, at one mean-value k-point, away from Γ, VASP relaxed 17 defect structures with PBEsol, and then, with r²SCAN, the best at each charge that the defect held. A relaxation stops, often at its first step in the second functional, once it is predicted to gain under 4 meV more in the first or 8 meV in the second, and that gain is counted. One that runs out of steps may have up to 50 meV left. The size correction (after Kumagai and Oba) uses a static permittivity of 9.0 to 10.1 by axis.", "Only the nearest neighbours are listed, so longer bonds may be left out.", "The remaining notes are on the crystal's structure and ground state.", "The gap in r²SCAN is typically 20 to 30% too narrow, by our tests."], "caution": "Some of these results are doubtful; see the notes after them.", "values": {"host_band_gap_eV": 3.72, "stable_charges": [2, 1, 0, -1, -2], "transition_levels": [{"charges": "+2/+1", "above_valence_band_eV": 0.75, "below_conduction_band_eV": 2.96}, {"charges": "+1/0", "above_valence_band_eV": 1.91, "below_conduction_band_eV": 1.81}, {"charges": "0/-1", "above_valence_band_eV": 2.22, "below_conduction_band_eV": 1.5}, {"charges": "-1/-2", "above_valence_band_eV": 3.51, "below_conduction_band_eV": 0.21}]}, "structure": {"cell": {"a": 5.139, "b": 3.163, "c": 5.477, "beta": 90.04}, "sites": [["Ga", "1a", 0, 0, 0], ["Ga", "1a", 0.4994, 0, 0.6653], ["Ga", "1b", 0.0001, 0.5, 0.4964], ["Al", "1b", 0.4987, 0.5, 0.1642], ["N", "1a", 0.3819, 0, 0.0055], ["N", "1a", 0.879, 0, 0.6653], ["N", "1b", 0.3798, 0.5, 0.4909], ["N", "1b", 0.8675, 0.5, 0.1642]], "relaxed_in": "r²SCAN", "starting_structure": "a calculated one from the Materials Project"}, "ground_state": {"method": "r²SCAN", "program": "our DFT code", "energy_above_hull_meV_per_atom": 4, "magnetic_order": "none"}, "notes_on_the_results": {"notes": ["VASP then ran HSE06 on five of the defect's structures and on the perfect cell, with the atoms held. Those are the states that were stable in r²SCAN or might become so, and the hybrid hasn't tested any other charge. The valence-band top is the perfect cell's highest level, moved by r²SCAN's step from its k-point to the true top, and the gap of 3.7 eV is HSE06's by our DFT code.", "As the Fermi level rises through the gap, the defect's charge goes from +2 to +1, then 0, then −1, then −2. (+2/+1) lies 0.75 eV above the valence-band top and 2.96 eV below the conduction-band bottom. (+1/0) lies 1.91 eV above the valence-band top and 1.81 eV below the conduction-band bottom. (0/−1) lies 2.22 eV above the valence-band top and 1.50 eV below the conduction-band bottom. (−1/−2) lies 3.51 eV above the valence-band top and 0.21 eV below the conduction-band bottom.", "Counting from the valence-band top, the study from r²SCAN's energies, in the same gap, has (+2/+1) at 0.63 eV; (+1/0) at 1.98 eV; (0/−1) at 2.15 eV; (−1/−2) at 3.49 eV.", "At a charge of +2, it has 4 N at 1.52 to 1.61 Å, where Al had 4 N at 1.90 Å. At a charge of +1, with one unpaired electron and 73% of the atoms' spin on two N, it has 3 N at 1.48 Å, where Al had 4 N at 1.90 Å (of which 1 N is now 2.49 Å away), and lies 0.4 Å off the site. At a charge of 0, it has 3 N at 1.52 to 1.56 Å, where Al had 4 N at 1.90 Å (of which 1 N is now 2.64 Å away), and lies 0.3 Å off the site. At a charge of −1, with one unpaired electron and 72% of the atoms' spin on one N, it has 2 N at 1.48 Å, where Al had 4 N at 1.90 Å (of which 2 N are now 2.67 to 2.83 Å away), and lies 0.6 Å off the site, and one N atom has moved 0.8 Å away from the defect's site. At a charge of −2, it has 2 N at 1.56 Å, where Al had 4 N at 1.90 Å (of which 2 N are now 2.84 to 3.09 Å away), and lies 1.0 Å off the site, and one N atom has moved 0.9 Å away from the defect's site.", "That near the conduction-band bottom, and at so high a charge, (−1/−2) may not lie in the gap at all, given the error of the correction for the cell's size.", "HSE06 often makes so wide a gap too narrow, by a few tenths of an eV or, in the widest, by over 2 eV, so levels may lie further from one edge or both than is given, and one just inside the true gap may be missed.", "The remaining notes are on the crystal's structure and ground state.", "An estimate puts this formula's other structure higher. It rests on a stored DFT result in our DFT code's r²SCAN."]}, "run_times": {"this_property": ["Our DFT code, r²SCAN single point (8 atoms, 90 k-points): 5 s on 4 vCPUs (AMD EPYC 9R45).", "Our DFT code, HSE06 single point with band energies (8 atoms, 108 k-points, bands at 1 k-point): 26 s on 16 vCPUs (Intel Xeon).", "Our DFT code, r²SCAN single point with band energies (8 atoms, 216 k-points, bands at 4 k-points): 6 s on 4 vCPUs (AMD EPYC 9R45).", "Our DFT code, r²SCAN DFPT Γ-point phonons, permittivity and Born charges with their ground state (8 atoms, 168 k-points, further k-points of its own for the field's response): 50 s on 4 vCPUs (Intel Xeon Platinum 8488C).", "pydefect, finite-size charge corrections, 20 runs: 2 s each on 4 vCPUs, summing to 40 s.", "Its runs, timed or not, include those on the perfect crystal, and the semilocal search for the defect's structures."]}}